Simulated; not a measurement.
{"subject": "Diffusion of one F adatom on bare WC(0001), ending in W", "series": ["Adatoms on bare WC(0001), ending in W, in which the adatom changes", "F adatoms on bare faces of compounds and semiconductors, in which the substrate changes"], "substrate": "The cell has W₄₈C₃₆ and one adatom, in 10.07 × 10.07 Å at 120°, and is 24.0 Å high. The slab was cut from the bulk crystal, with 7 atomic layers, and W outermost on both sides. The lowest 3 are held at the bulk's places. Its lattice constants are r²SCAN+rVV10's. The clean slab was relaxed in each semilocal method, also from one random shake, which found nothing lower by over 0.02 eV.", "method": {"r²SCAN+rVV10": "Plane-wave PAW in the DFT code, with a cutoff of 570 eV (the middle of a smooth one), 3 × 3 k-points centred on Γ, Gaussian smearing of 0.15 eV extrapolated to zero, and a dipole correction. Sites and saddles were run without spin, unless a test of each found a lower magnetic state. Each site and saddle is converged to 0.03 eV/Å on DFT's own forces, and each saddle's DFT curvature along its path is negative or nearly zero, unless a doubt says otherwise. Forces had an SCF tolerance of 1e-6 eV an atom, which is looser than the default. Each energy had the default, and the program's search for lower electronic states.", "rev-vdW-DF2": "Converged in the same way in the same cell, with a cutoff of 510 eV. Its points began at r²SCAN+rVV10's, and it had no search of its own for other sites or paths.", "RPBE": "Converged in the same way in the same cell, with a cutoff of 510 eV. Its points began at r²SCAN+rVV10's, and it had no search of its own for other sites or paths.", "search": "The learned potential PET-MAD-S v1.6.0, corrected to this case's 17 r²SCAN+rVV10 points, proposed the structures. From 6 unlike places it found 3 sites and traced 2 paths between sites. Exchange with the surface's atoms isn't covered. Every energy here is DFT's, but which sites a saddle joins, and the stability of each point in other directions, rest on that corrected potential.", "left_out": "The energies have no zero-point or thermal part, and no spin–orbit coupling. The cell is neutral, and the surface has no defects but those named."}, "known_errors": ["Against 87 measured barriers on flat faces, mostly of metals, r²SCAN+rVV10's median error is 26% (0.08 eV), more often too high than too low, which misses our mark of 20%. Between cases that share an adatom or a substrate and differ by over 0.1 eV, it has the right order in 169 of 186 pairs, with a mean error of 47% of the mean difference. The measurements have errors too, and those of different laboratories sometimes differ severalfold. Only 9 of them aren't on metals (Ge(001), Si(001), TiO2(110), graphene), and there the median error is 31% (0.09 eV), or 26% in PBEsol.", "Against 26 measured adsorption energies of metal atoms, nearly all on metals, r²SCAN+rVV10's median error is 26% (0.53 eV; always guessing the measured median gives 15%), and it binds too strongly in 21. That misses our mark of 10%.", "A harder search from other starts, begun on another potential, was made for 19 random cases of this sort (4 slower ones, on the less symmetric faces above all, had not ended, and may do worse). It changed 1 of 18 barriers by over 0.03 eV (+0.12 eV), and 3 more had a value in only one of the searches. Rearranged structures are only met by chance, and it met one over 0.1 eV below the usual search's lowest in 4 of those cases. In one its lowest site was 0.1 eV (3%) lower.", "Thicker or wider slabs of this sort weren't tried with an adatom."], "meanings": "An adsorption energy is from the clean slab and the free atom, and is negative where the atom binds. A barrier for hopping is the highest saddle on the lowest route that was found from the adatom's lowest site to a copy of it, less that site's energy. A structure counts as rearranged, and not as a site, if an atom of the slab has left its place, or if the adatom lies over 2 Å below where it would touch the slab from above (by covalent radii).", "energies_eV": {"barrier for hopping, in the easiest direction": {"r²SCAN+rVV10": 0.631, "rev-vdW-DF2": 0.444, "RPBE": 0.389}, "adsorption energy": {"r²SCAN+rVV10": -5.281, "rev-vdW-DF2": -5.247, "RPBE": -4.616}}, "agreement_between_methods": ["The barrier for hopping spans 0.242 eV among these 3 methods, or 50% of their mean size.", "The adsorption energy spans 0.665 eV among these 3 methods, or 13% of their mean size.", "They agree on the sign of each energy that more than one of them gives."], "rates_per_second": {"about": "At 25, 100, 250 and 400 °C, for crossing one copy of that saddle from the site that its barrier counts from, by transition-state theory with no tunnelling or recrossing. Every method takes r²SCAN+rVV10's prefactors, which treat the adatom alone, on a held slab, as a quantum harmonic oscillator. The prefactors haven't been checked against measurements, and an error of 0.1 eV in a barrier changes a rate 49-fold at 25 °C and 5.6-fold at 400 °C.", "hopping, in the easiest direction": {"prefactor": "9.0e12, 8.8e12, 8.6e12, 8.5e12 (from vibrations of 7.7, 7.7 and 12.0 THz at the site, and 7.0 and 12.1 THz across the saddle)", "r²SCAN+rVV10": "2.0e2, 2.6e4, 7.2e6, 1.6e8", "rev-vdW-DF2": "2.8e5, 8.9e6, 4.5e8, 4.0e9", "RPBE": "2.4e6, 4.9e7, 1.5e9, 1.0e10", "fastest_over_slowest": "1.2e4, 1.9e3, 2.1e2, 65"}}, "routes_in_r²SCAN+rVV10": {"barrier for hopping, in the easiest direction": "Routes of this height span the whole plane. On the corrected potential one of them has 2 moves, of 1.7 and 1.7 Å, and advances by (-2.5, 1.4) Å."}, "sites_and_saddles_in_r²SCAN+rVV10": {"lowest site": {"nearest_neighbours_A": "3 W at 2.20", "height_over_the_clean_slab's_outermost_atom_A": 1.39, "most_displaced_atom_of_the_slab": "W, by 0.04 Å", "adatom's_Bader_charge_e": -0.74, "adatom's_Hirshfeld_moment_muB": 0.0, "change_in_the_work_function_eV": -0.17, "atoms_around_the_adatom_A": "F 0.00 0.00 0.00; W -1.71 0.00 -1.38; W 0.86 -1.48 -1.38; W 0.86 1.48 -1.38; C 0.00 0.00 -2.73; W -1.69 2.93 -1.40; W -1.69 -2.93 -1.40; W 3.39 0.00 -1.40; C 0.00 -2.91 -2.74; C -2.52 -1.45 -2.74; C 2.52 1.46 -2.75; C 2.52 -1.46 -2.75; C -2.52 1.45 -2.75; C 0.00 2.91 -2.75"}, "saddle of the hop": {"energy_over_the_lowest_site_eV": 0.631, "nearest_neighbours_A": "2 W at 2.16", "height_over_the_clean_slab's_outermost_atom_A": 1.6, "most_displaced_atom_of_the_slab": "W, by 0.07 Å", "adatom's_Bader_charge_e": -0.75, "adatom's_Hirshfeld_moment_muB": 0.0, "change_in_the_work_function_eV": -0.11, "adatom's_rough_share_of_the_motion_along_the_path": 0.96, "atoms_around_the_adatom_A": "F 0.00 0.00 0.00; W 1.38 -0.56 -1.56; W -1.17 0.92 -1.56; W -1.16 -2.01 -1.61; C 0.54 0.93 -2.92; W 1.41 2.44 -1.60; C -1.99 -0.52 -2.95; C 0.54 -1.98 -2.95; W 1.38 -3.45 -1.61; W -3.68 -0.53 -1.60"}, "other site 1": {"energy_over_the_lowest_site_eV": 0.428, "nearest_neighbours_A": "3 W at 2.25", "height_over_the_clean_slab's_outermost_atom_A": 1.5, "most_displaced_atom_of_the_slab": "W, by 0.04 Å", "adatom's_Bader_charge_e": -0.77, "adatom's_Hirshfeld_moment_muB": 0.0, "change_in_the_work_function_eV": -0.11, "atoms_around_the_adatom_A": "F 0.00 0.00 0.00; W 1.70 0.00 -1.48; W -0.85 1.47 -1.48; W -0.85 -1.47 -1.48; C 0.84 1.46 -2.84; C -1.69 0.00 -2.84; C 0.84 -1.46 -2.84; W 1.70 2.94 -1.51; W 1.70 -2.94 -1.51; W -3.40 0.00 -1.51"}}, "clean_surface": {"work_function_eV": {"r²SCAN+rVV10": 5.18, "rev-vdW-DF2": 5.11, "RPBE": 4.81}, "top_layer's_d_band_centre_from_the_Fermi_level_eV": {"r²SCAN+rVV10": {"W": 0.45}}}, "free_atom": {"moment_muB": {"r²SCAN+rVV10": 1.0, "rev-vdW-DF2": 1.0, "RPBE": 1.0}}, "run_times": ["r²SCAN+rVV10 relaxation of a clean slab (84 atoms): 477 s on 16 vCPUs (Intel Xeon).", "search for sites and paths on the learned potential PET-MAD-S v1.6.0 (85 atoms): 150 s on 8 vCPUs (AMD EPYC).", "r²SCAN+rVV10 single points that steer the search in the DFT code, 2 runs (85 atoms): 15 to 16 s each on one H100.", "search for sites and paths on the learned potential PET-MAD-S v1.6.0, corrected to the DFT points so far, 2 runs (85 atoms): 155 to 168 s each on 8 vCPUs (AMD EPYC, Intel Xeon).", "r²SCAN+rVV10 points that settle a minimum, and its search for lower states, in the DFT code, 2 runs (85 atoms): 65 to 86 s each on one H100.", "r²SCAN+rVV10 points that settle a saddle, and its search for lower states, in the DFT code (85 atoms): 55 s on one H100.", "r²SCAN+rVV10 single point of a clean slab, with the search for lower states, in the DFT code (84 atoms): 519 s on 16 vCPUs (AMD EPYC).", "r²SCAN+rVV10 states of a free atom in the DFT code (1 atoms): 36 s on 8 vCPUs (AMD EPYC).", "r²SCAN+rVV10 single points for the adatom's vibrations in the DFT code, 2 runs (85 atoms): 22 to 36 s each on one H100.", "rev-vdW-DF2 relaxation of a clean slab, 2 runs (84 atoms): 36 to 369 s each on 16 vCPUs (AMD EPYC).", "rev-vdW-DF2 single point of a clean slab, with the search for lower states, in the DFT code (84 atoms): 22 s on one H100.", "rev-vdW-DF2 states of a free atom in the DFT code (1 atoms): 24 s on 8 vCPUs (AMD EPYC).", "rev-vdW-DF2 points that settle a minimum, and its search for lower states, in the DFT code (85 atoms): 45 s on one H100.", "rev-vdW-DF2 points that settle a saddle, and its search for lower states, in the DFT code (85 atoms): 38 s on one H100.", "RPBE relaxation of a clean slab, 2 runs (84 atoms): 22 to 275 s each on 16 vCPUs (AMD EPYC).", "RPBE single point of a clean slab, with the search for lower states, in the DFT code (84 atoms): 25 s on one H100.", "RPBE states of a free atom in the DFT code (1 atoms): 22 s on 8 vCPUs (AMD EPYC 9755).", "RPBE points that settle a minimum, and its search for lower states, in the DFT code (85 atoms): 32 s on one H100.", "RPBE points that settle a saddle, and its search for lower states, in the DFT code (85 atoms): 58 s on one H100."]}